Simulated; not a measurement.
{"formula": "Ba2Cu3Au", "space_group": "Fmmm", "property": "relaxed structure and formation energy", "method": {"name": "r²SCAN", "program": "dft", "known_error": "On alloys and other crystals with few anions or none in our tests, it missed measured formation enthalpies by 0.05 eV per atom and volumes by 1.5% on average. Its competing phases and elements may have used any of our builds. Put on one zero, their energies agreed within 0.13 meV per atom in nine of ten, but about one magnetic run in fifty ended in another state."}, "notes": ["A learned potential took the relaxation's first steps, and DFT finished it. No distortion of lower symmetry was looked for, except any that an order of spins or orbitals brings, so the crystal may be unstable against one.", "The values with spin–orbit coupling rest on a further run, with no atom moved. All the others leave it out.", "The hull is built from a list of measured and predicted phases of these elements, in the same method. Most of those were relaxed by a learned potential and then loosely by DFT, which in a few left the potential's cell as it was.", "In our tests the cohesive energies of 22 transition metals missed by 0.4 eV per atom on average, and a compound carries its elements' errors in proportion.", "The states at the Fermi level are averaged over about 0.1 eV.", "A label such as Ba1 counts that element's sites, in the structure's order.", "The formation energy is relative to bcc Ba, fcc Cu and fcc Au.", "Our list of phases has no other structure of this formula, so none was compared."], "values": {"formation_energy_eV_per_atom": -0.231, "energy_above_hull_meV_per_atom": 53, "cohesive_energy_eV_per_atom": 3.43, "band_gap_eV": 0.0, "states_at_fermi_level_per_eV_per_atom": 0.39, "unenhanced_sommerfeld_coefficient_mJ_per_K2_per_mol_of_atoms": 0.91, "density_g_per_cm3": 7.17, "volume_Å3_per_atom": 25.56, "magnetic_order": "none", "formation_energy_with_spin_orbit_eV_per_atom": -0.231, "band_gap_with_spin_orbit_eV": 0.0, "states_at_fermi_level_with_spin_orbit_per_eV_per_atom": 0.39, "dimensions_of_bonding": 3, "is_polar": false, "nearest_neighbours_Å": {"Cu–Cu": 2.47, "Cu–Au": 2.66, "Ba–Cu": 3.34, "Ba–Au": 3.4}, "neighbours": {"Ba1": "4 Au at 3.40 Å and 8 Cu (4 at 3.44 and 4 at 3.45 Å)", "Ba2": "10 Cu (4 at 3.34, 2 at 3.35 and 4 at 3.43 Å) and 2 Au at 3.41 Å", "Cu1": "2 Cu at 2.47 Å, 1 Au at 2.66 Å and 6 Ba (2 at 3.35 and 4 at 3.44 Å)", "Cu2": "2 Cu at 2.47 and 2.48 Å, 1 Au at 2.67 Å and 6 Ba (2 at 3.34, 2 at 3.43 and 2 at 3.45 Å)", "Au": "3 Cu (1 at 2.66 and 2 at 2.67 Å) and 6 Ba (4 at 3.40 and 2 at 3.41 Å)"}, "lowest_mixture_of_other_formulas": [{"formula": "Ba3Au2", "space_group": "R-3", "share_of_atoms": 0.417, "formation_energy_eV_per_atom": -0.657, "structure_is_from": "the Materials Project"}, {"formula": "BaCu13", "space_group": "Fm-3c", "share_of_atoms": 0.35, "formation_energy_eV_per_atom": -0.011, "structure_is_from": "the Materials Project"}, {"formula": "BaCu3", "space_group": "R-3m", "share_of_atoms": 0.233, "formation_energy_eV_per_atom": -0.028, "structure_is_from": "Alexandria"}], "energy_above_that_mixture_meV_per_atom": 53}, "structure": {"cell": {"a": 8.938, "b": 8.882, "c": 15.456}, "sites": [["Ba", "8f", 0.25, 0.25, 0.25], ["Ba", "8g", 0.249, 0, 0], ["Cu", "8i", 0, 0, 0.3393], ["Cu", "16m", 0, 0.2405, 0.4198], ["Au", "8i", 0, 0, 0.1672]], "relaxed_in": "r²SCAN", "before_relaxation": {"source": "a calculated one from the Alexandria database", "space_group": "Fmmm", "cell": {"a": 8.958, "b": 9.048, "c": 15.629}, "sites": [["Ba", "8f", 0.25, 0.25, 0.25], ["Ba", "8g", 0.2492, 0, 0], ["Cu", "8i", 0, 0, 0.3396], ["Cu", "16m", 0, 0.2416, 0.4193], ["Au", "8i", 0, 0, 0.167]]}}, "notes_on_the_results": {"notes": ["No lower state came from starting with parallel spins."]}, "run_times": {"relaxation_and_ground_state": ["The learned potential PET-MAD, first guess at the structure, which DFT may not use (12 atoms): 15 s on 4 vCPUs (Intel Xeon).", "r²SCAN single point, 4 runs (12 atoms): from 17 s (32 k-points, spin-polarised) to 30 s (128 k-points, spin-polarised, light settings) on 4 vCPUs (Intel Xeon), summing to 86 s.", "r²SCAN single point (12 atoms, 288 k-points): 16 s on 16 vCPUs (Intel Xeon).", "r²SCAN relaxation (12 atoms, 147 k-points, 4 steps): 7 s on 16 vCPUs (AMD EPYC).", "r²SCAN single point with band energies (12 atoms, 147 k-points, bands at 137 k-points): 20 s on 16 vCPUs (Intel Xeon).", "r²SCAN single point with density of states (12 atoms, 75 k-points, 600-point k-mesh for the density of states): 14 s on 16 vCPUs (Intel Xeon).", "r²SCAN+SOC single point with density of states (12 atoms, 75 k-points, 600-point k-mesh for the density of states): 45 s on 16 vCPUs (Intel Xeon).", "Together these used 34 vCPU-minutes."]}}